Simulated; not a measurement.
{"formula": "FrRb2PdF5", "space_group": "P4/mbm", "property": "electric field gradients and quadrupole couplings", "method": {"name": "r²SCAN", "program": "dft", "known_error": "In our tests on 74 crystals, 83 quadrupole couplings of various elements lay typically 10% from the measured ones, and within 25% four times in five, though small ones can be far off."}, "notes": ["The gradients are for atoms at rest. Vzz is the tensor's principal value of largest size. A coupling is the size of eQVzz/h, for the isotope's tabulated quadrupole moment Q (Stone, IAEA, INDC(NDS)-0833, 2021). A site's number counts its element's sites in the structure's order.", "We haven't compared a gradient at Fr with measurement, so the known error doesn't cover it.", "The values leave out spin–orbit coupling.", "The remaining notes are on the crystal's structure and ground state.", "Nearly all the compounds of Fr from which the hull is built are copies of like elements' compounds, so a missing competing phase is likelier than usual.", "In our tests on compounds of Rh, Ir, Pd, Pt or Au with oxygen or a halogen, the gap in r²SCAN was typically 30 to 50% narrower than HSE06's, which may itself be too wide.", "With spin–orbit coupling a gap in r²SCAN is usually too narrow, so it needn't be nearer the real one than the gap without."], "structure": {"cell": {"a": 7.619, "c": 6.402}, "sites": [["Fr", "2a", 0, 0, 0], ["Rb", "4h", 0.176, 0.676, 0.5], ["Pd", "2d", 0, 0.5, 0], ["F", "2b", 0, 0, 0.5], ["F", "8k", 0.3717, 0.8717, 0.2181]], "relaxed_in": "r²SCAN", "starting_structure": "a guess, made by putting other elements into another crystal's structure, with its cell estimated from like compounds, by learned potentials and a fit to DFT's volumes"}, "values": {"sites": {"Fr": {"Vzz_1e21_V_per_m2": -15.8, "asymmetry": 0.0}, "Rb": {"Vzz_1e21_V_per_m2": -4.72, "asymmetry": 0.59, "Vzz_axis": "at right angles to c", "isotope": "87Rb", "quadrupole_coupling_size_MHz": 15.2, "highest_NQR_line_MHz": 8.05}, "Pd": {"Vzz_1e21_V_per_m2": null}, "F1": {"Vzz_1e21_V_per_m2": 0.5, "asymmetry": 0.0}, "F2": {"Vzz_1e21_V_per_m2": 14.6, "asymmetry": 0.05}}}, "ground_state": {"method": "r²SCAN", "program": "dft", "energy_above_hull_meV_per_atom": 0, "magnetic_order": "none"}, "notes_on_the_results": {"notes": ["In 10²¹ V/m², Vzz comes out as −20.2 (asymmetry 0.02) at Pd. That isn't given as a value, since it's what is left of large parts that cancel, on which our codes have disagreed."]}, "run_times": {"this_property": ["r²SCAN single point with electric field gradients (18 atoms, 96 k-points): 26 s on 4 vCPUs (Intel Xeon)."]}}